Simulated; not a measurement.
{"material": "AgZn on 4H-SiC(000-1)", "family": "contacts to silicon carbide", "design": {"semiconductor": "4H-SiC", "face": "(000-1)", "contact": "AgZn"}, "name": "AgZn on 4H-SiC(000-1)", "semiconductor": "4H-SiC", "semiconductor_face": "(000-1)", "contact": "AgZn", "contact_structure": "relaxed from COD 9008800", "contact_space_group": "Pm-3m", "spin": "none, so any magnetic order is left out", "terminating_element": null, "segregated_element": null, "method": "Periodic cells of alternating semiconductor and contact, each with two interfaces and its own orientation of the contact, which takes the strain. The learned potential PET-MAD chose each cell's endings and arrangement. Our DFT code then relaxed all but the semiconductor's middle in r²SCAN (PAW, 480 eV). A barrier joins r²SCAN's Fermi level to the bulk's HSE06 band edges through the electrostatic potential in that middle, with spin–orbit coupling in the valence edge. It is the named face's, and the interface energy is the mean of that face's and the opposite one's. The interface energy is against the bulk semiconductor and the strained contact, whose strain energy is the learned potential's, at the chemical potentials given, which are in the middle of any range that is left free, and against the pure element for any added atoms. That with no reservoir has each cell at the potentials that favour it least, of those that the two crystals allow. A relaxation has settled once its forces are under 0.12 eV/Å and the next step promises under 0.03 eV, or once they are under 0.35 eV/Å and two steps have gained under 0.03 eV.", "check_against_measurements": {"summary": "This method failed its comparison with measurements on such contacts. Against 8 published barriers of cleanly laid or reacted contacts on bare 6H-SiC, it was 0.39 eV off (root mean square), and 0.18 eV too high on average. Seven more, on oxygen-covered 3C-SiC, were 0.71 eV too low. Over all 15, the difference between two contacts was 0.51 eV off, which is worse than the 0.41 eV of predicting none, and had the right sign in only 12 of 23 pairs that differ by 0.2 eV or more. Most compounds, and interface energies, are unchecked. The calculated gaps are 0.11 to 0.14 eV under the measured ones in Hara's thesis (Kyoto University). So these values are this method's, and aren't known to be a real contact's.", "properties": {}}, "notes": ["on this polar face the barrier is rough, as the potential's slope in the semiconductor's middle is followed in a straight line to the face", "every interface is clean and at 0 K; the search lets the outer 3 to 4 Å of each crystal mix, which for a reactive metal can take up most or all of the contact, as that may be only 11 Å thick", "the search is short and can miss the lowest arrangement, and the barriers have no image lowering or band bending", "the k-mesh is shifted to leave out the zone's centre, so states at a band's very edge aren't sampled; a negative barrier means that the Fermi level lies in the band, and its size is rough", "VASP supplied the band edges' small steps from the k-mesh to the true extrema, and the spin–orbit shift", "the search could add or remove outer atoms, so the element that meets the contact needn't be the one that usually ends this face"], "caution": "Some of these results are doubtful; see the notes after them.", "electron_barrier_eV": 2.67, "hole_barrier_eV": 0.47, "hse06_band_gap_eV": 3.14, "interface_energy_J_per_m2": 1.8, "interface_energy_with_no_reservoir_J_per_m2": 1.89, "values_are": "means over the cells", "cells_without_a_result": 0, "barrier_standard_error_eV": 0.37, "barrier_standard_error_is": "from these cells' scatter", "chemical_potentials_against_the_elements_eV": {"Si": -0.36, "C": -0.36, "Ag": -0.03, "Zn": -0.03}, "cells": [{"contact_face": "(111)", "contact_strains_percent": [3.9, 3.9], "area_angstrom2": 73.7, "formula": "C72Ag28Si76Zn35", "electron_barrier_eV": 2.3, "hole_barrier_eV": 0.83, "interface_energy_J_per_m2": 1.9, "rough_electron_barrier_at_the_opposite_face_eV": 1.6, "k_mesh": [4, 4, 1], "largest_force_eV_per_angstrom": 0.084, "relaxation_settled": true, "thickest_mixed_layer_angstrom": 0.0, "contact_atoms": 63, "contact_atoms_over_3.6_angstrom_from_the_semiconductors": 42, "structure_from_the_learned_potential": {"lattice_angstrom": [[9.227, 0.0, 0.0], [4.614, 7.991, 0.0], [2.031, -1.562, 35.473]], "species": ["Ag", "Ag", "Ag", "Ag", "Zn", "Zn", "Zn", "Ag", "Ag", "Ag", "Ag", "Zn", "Zn", "Zn", "Zn", "Zn", "Zn", "Zn", "Si", "Si", "Si", "Si", "Si", "Si", "Si", "Si", "Si", "C", "C", "C", "C", "C", "C", "C", "C", "C", "Si", "Si", "Si", "Si", "Si", "Si", "Si", "Si", "Si", "C", "C", "C", "C", "C", "C", "C", "C", "C", "Si", "Si", "Si", "Si", "Si", "Si", "Si", "Si", "Si", "C", "C", "C", "C", "C", "C", "C", "C", "C", "Si", "Si", "Si", "Si", "Si", "Si", "Si", "Si", "Si", "C", "C", "C", "C", "C", "C", "C", "C", "C", "Si", "Si", "Si", "Si", "Si", "Si", "Si", "Si", "Si", "C", "C", "C", "C", "C", "C", "C", "C", "C", "Si", "Si", "Si", "Si", "Si", "Si", "Si", "Si", "Si", "C", "C", "C", "C", "C", "C", "C", "C", "C", "Si", "Si", "Si", "Si", "Si", "Si", "Si", "Si", "Si", "C", "C", "C", "C", "C", "C", "C", "C", "C", "Si", "Si", "Si", "Si", "Si", "Si", "Si", "Si", "Si", "C", "C", "C", "C", "C", "C", "C", "C", "C", "Si", "Si", "Si", "Si", "Zn", "Zn", "Zn", "Zn", "Zn", "Ag", "Ag", "Ag", "Ag", "Zn", "Zn", "Zn", "Zn", "Ag", "Ag", "Ag", "Ag", "Zn", "Zn", "Zn", "Zn", "Ag", "Ag", "Ag", "Ag", "Zn", "Zn", "Zn", "Zn", "Ag", "Ag", "Ag", "Ag", "Zn", "Zn", "Zn", "Zn", "Ag", "Ag", "Ag", "Ag", "Zn", "Zn", "Zn", "Zn"], "cartesian_positions_angstrom": [[12.638, 6.337, -15.203], [5.067, 1.65, -15.329], [9.514, 2.249, -15.526], [7.594, 6.205, -14.927], [2.486, 1.089, -14.738], [5.116, 4.278, -14.588], [7.455, 0.877, -14.575], [10.437, 4.728, -14.503], [7.723, 3.152, -13.191], [4.833, 7.867, -13.104], [3.708, 2.69, -12.913], [10.824, 7.047, -13.073], [3.479, 5.342, -12.769], [10.285, 2.481, -12.837], [6.187, 5.518, -12.742], [8.818, 5.497, -12.676], [7.669, 7.916, -12.706], [5.872, 1.436, -12.575], [7.679, 2.695, -10.471], [4.646, 7.989, -10.461], [4.611, 2.641, -10.421], [3.089, 5.338, -10.4], [1.532, 2.664, -10.418], [6.147, 0.002, -10.42], [6.157, 5.349, -10.359], [9.213, 5.34, -10.346], [7.704, 7.969, -10.342], [7.706, 0.9, -9.84], [3.073, 3.55, -9.778], [6.142, 3.551, -9.787], [9.216, 3.551, -9.772], [10.772, 6.222, -9.767], [1.543, 0.89, -9.768], [4.615, 6.238, -9.749], [4.624, 0.88, -9.735], [7.686, 6.212, -9.684], [7.696, 0.894, -7.912], [3.077, 3.552, -7.885], [6.151, 3.552, -7.887], [9.222, 3.551, -7.881], [1.538, 0.889, -7.879], [4.615, 6.227, -7.871], [10.766, 6.223, -7.873], [4.618, 0.887, -7.859], [7.688, 6.216, -7.83], [6.161, 1.777, -7.264], [12.302, 7.116, -7.262], [10.764, 4.442, -7.264], [4.613, 4.443, -7.261], [9.225, 1.776, -7.264], [3.076, 1.778, -7.254], [7.685, 4.432, -7.245], [6.147, 7.111, -7.236], [9.232, 7.105, -7.236], [6.156, 1.777, -5.36], [7.688, 4.436, -5.351], [9.231, 7.105, -5.346], [9.226, 1.777, -5.36], [10.765, 4.441, -5.359], [12.303, 7.11, -5.359], [3.076, 1.779, -5.356], [4.614, 4.441, -5.359], [6.149, 7.108, -5.347], [7.691, 0.891, -4.723], [9.228, 3.552, -4.724], [10.769, 6.216, -4.723], [1.537, 0.892, -4.722], [3.076, 3.554, -4.725], [4.611, 6.216, -4.724], [4.616, 0.892, -4.724], [6.15, 3.551, -4.723], [7.689, 6.216, -4.721], [7.69, 0.888, -2.832], [9.227, 3.552, -2.832], [10.765, 6.215, -2.832], [1.538, 0.888, -2.832], [3.076, 3.552, -2.832], [4.614, 6.215, -2.832], [4.614, 0.888, -2.832], [6.152, 3.552, -2.832], [7.69, 6.215, -2.832], [0.0, 0.0, -2.209], [1.538, 2.664, -2.209], [3.076, 5.327, -2.209], [3.076, 0.0, -2.209], [4.614, 2.664, -2.209], [6.152, 5.327, -2.209], [6.152, 0.0, -2.209], [7.69, 2.664, -2.209], [9.227, 5.327, -2.209], [0.0, 0.0, -0.315], [1.538, 2.664, -0.315], [3.076, 5.327, -0.315], [3.076, 0.0, -0.315], [4.614, 2.664, -0.315], [6.152, 5.327, -0.315], [6.152, 0.0, -0.315], [7.69, 2.664, -0.315], [9.227, 5.327, -0.315], [7.69, 0.888, 0.315], [9.227, 3.552, 0.315], [10.765, 6.215, 0.315], [1.538, 0.888, 0.315], [3.076, 3.552, 0.315], [4.614, 6.215, 0.315], [4.614, 0.888, 0.315], [6.152, 3.552, 0.315], [7.69, 6.215, 0.315], [7.69, 0.888, 2.203], [9.227, 3.552, 2.203], [10.765, 6.215, 2.203], [1.538, 0.888, 2.203], [3.076, 3.552, 2.203], [4.614, 6.215, 2.203], [4.614, 0.888, 2.203], [6.152, 3.552, 2.203], [7.69, 6.215, 2.203], [6.152, 1.776, 2.826], [7.69, 4.44, 2.826], [9.227, 7.103, 2.826], [9.227, 1.776, 2.826], [10.765, 4.44, 2.826], [12.303, 7.103, 2.826], [3.076, 1.776, 2.826], [4.614, 4.44, 2.826], [6.152, 7.103, 2.826], [6.158, 1.767, 4.726], [7.702, 4.438, 4.728], [9.229, 7.101, 4.726], [9.23, 1.774, 4.753], [10.75, 4.44, 4.725], [12.296, 7.113, 4.726], [3.068, 1.766, 4.728], [4.611, 4.443, 4.709], [6.157, 7.113, 4.731], [7.69, 0.888, 5.378], [9.227, 3.548, 5.385], [10.761, 6.215, 5.352], [1.544, 0.882, 5.403], [3.068, 3.55, 5.313], [4.613, 6.223, 5.322], [4.609, 0.882, 5.358], [6.152, 3.552, 5.315], [7.692, 6.219, 5.364], [3.044, 3.537, 7.184], [6.173, 3.54, 7.186], [4.611, 6.251, 7.199], [4.632, 0.871, 7.258], [10.745, 6.221, 7.26], [7.715, 6.198, 7.269], [7.688, 0.889, 7.319], [9.225, 3.541, 7.335], [1.529, 0.89, 7.352], [4.607, 2.672, 7.77], [3.082, 5.324, 7.771], [6.14, 5.328, 7.79], [6.154, -0.005, 7.858], [9.234, 5.316, 7.879], [7.662, 2.67, 7.879], [1.557, 2.67, 7.894], [9.221, -0.014, 7.905], [7.703, 7.977, 7.937], [4.59, 3.067, 9.582], [3.403, 5.148, 9.59], [5.799, 5.137, 9.61], [8.044, 7.788, 9.81], [10.576, 7.89, 9.857], [9.239, 5.496, 9.892], [7.231, 2.832, 9.882], [1.847, 2.856, 9.913], [9.109, -0.199, 9.943], [7.036, 5.942, 11.513], [9.094, 2.064, 11.47], [11.467, 5.915, 11.535], [4.549, 1.644, 11.498], [1.992, 0.64, 11.57], [7.014, 0.597, 12.102], [9.248, 4.554, 12.381], [4.578, 4.525, 12.459], [2.272, 3.08, 12.824], [4.666, 7.236, 12.884], [6.885, 3.228, 12.865], [9.388, 7.197, 13.004], [9.244, 1.812, 14.098], [11.861, 5.554, 14.086], [4.828, 1.847, 14.079], [7.288, 5.703, 14.1], [5.036, 4.428, 15.12], [2.437, 0.474, 14.309], [9.583, 4.393, 15.15], [7.061, 0.221, 14.814], [7.265, 2.915, 15.598], [9.244, 7.146, 15.632], [2.701, 3.004, 15.543], [4.949, 7.162, 15.591], [11.834, 5.767, 16.696], [9.581, 1.809, 16.749], [7.174, 5.623, 16.712], [4.948, 1.775, 16.712], [4.772, 4.374, 17.755], [2.636, 0.337, 17.162], [9.53, 4.456, 17.872], [7.309, 0.54, 17.483], [9.694, 7.151, 18.213], [7.153, 3.199, 18.302], [4.94, 7.115, 18.261], [2.535, 2.97, 18.229], [12.031, 5.493, 19.4], [9.253, 1.943, 19.481], [7.492, 6.04, 19.324], [4.987, 1.822, 19.426]]}, "structure_relaxed_in_r2scan": {"lattice_angstrom": [[9.227, 0.0, 0.0], [4.614, 7.991, 0.0], [2.107, -1.558, 35.421]], "species": ["Ag", "Ag", "Ag", "Ag", "Zn", "Zn", "Zn", "Ag", "Ag", "Ag", "Ag", "Zn", "Zn", "Zn", "Zn", "Zn", "Zn", "Zn", "Si", "Si", "Si", "Si", "Si", "Si", "Si", "Si", "Si", "C", "C", "C", "C", "C", "C", "C", "C", "C", "Si", "Si", "Si", "Si", "Si", "Si", "Si", "Si", "Si", "C", "C", "C", "C", "C", "C", "C", "C", "C", "Si", "Si", "Si", "Si", "Si", "Si", "Si", "Si", "Si", "C", "C", "C", "C", "C", "C", "C", "C", "C", "Si", "Si", "Si", "Si", "Si", "Si", "Si", "Si", "Si", "C", "C", "C", "C", "C", "C", "C", "C", "C", "Si", "Si", "Si", "Si", "Si", "Si", "Si", "Si", "Si", "C", "C", "C", "C", "C", "C", "C", "C", "C", "Si", "Si", "Si", "Si", "Si", "Si", "Si", "Si", "Si", "C", "C", "C", "C", "C", "C", "C", "C", "C", "Si", "Si", "Si", "Si", "Si", "Si", "Si", "Si", "Si", "C", "C", "C", "C", "C", "C", "C", "C", "C", "Si", "Si", "Si", "Si", "Si", "Si", "Si", "Si", "Si", "C", "C", "C", "C", "C", "C", "C", "C", "C", "Si", "Si", "Si", "Si", "Zn", "Zn", "Zn", "Zn", "Zn", "Ag", "Ag", "Ag", "Ag", "Zn", "Zn", "Zn", "Zn", "Ag", "Ag", "Ag", "Ag", "Zn", "Zn", "Zn", "Zn", "Ag", "Ag", "Ag", "Ag", "Zn", "Zn", "Zn", "Zn", "Ag", "Ag", "Ag", "Ag", "Zn", "Zn", "Zn", "Zn", "Ag", "Ag", "Ag", "Ag", "Zn", "Zn", "Zn", "Zn"], "cartesian_positions_angstrom": [[12.588, 6.353, -15.167], [5.045, 1.68, -15.371], [9.512, 2.241, -15.511], [7.596, 6.16, -14.966], [2.478, 1.025, -14.743], [5.097, 4.32, -14.578], [7.414, 0.905, -14.557], [10.45, 4.706, -14.394], [7.792, 3.179, -13.155], [4.774, 7.869, -13.075], [3.717, 2.645, -12.944], [10.952, 7.054, -12.95], [3.571, 5.315, -12.755], [10.317, 2.387, -12.814], [6.205, 5.526, -12.748], [8.782, 5.622, -12.673], [7.59, 7.922, -12.7], [5.917, 1.488, -12.542], [7.676, 2.69, -10.487], [4.646, 7.986, -10.459], [4.608, 2.633, -10.418], [3.094, 5.338, -10.413], [1.535, 2.66, -10.423], [6.147, 0.001, -10.398], [6.153, 5.346, -10.361], [9.21, 5.34, -10.34], [7.703, 7.964, -10.347], [7.706, 0.899, -9.849], [3.075, 3.55, -9.789], [6.14, 3.55, -9.798], [9.219, 3.549, -9.791], [10.771, 6.216, -9.775], [1.544, 0.888, -9.77], [4.615, 6.234, -9.747], [4.619, 0.873, -9.738], [7.684, 6.209, -9.685], [7.696, 0.893, -7.909], [3.078, 3.55, -7.886], [6.147, 3.55, -7.888], [9.22, 3.55, -7.885], [1.539, 0.887, -7.875], [4.614, 6.227, -7.868], [10.767, 6.22, -7.87], [4.617, 0.882, -7.854], [7.686, 6.213, -7.826], [6.16, 1.775, -7.263], [12.301, 7.115, -7.258], [10.764, 4.438, -7.266], [4.613, 4.443, -7.26], [9.227, 1.776, -7.265], [3.077, 1.778, -7.253], [7.685, 4.43, -7.245], [6.148, 7.109, -7.232], [9.233, 7.1, -7.232], [6.156, 1.777, -5.358], [7.687, 4.434, -5.35], [9.231, 7.103, -5.343], [9.226, 1.776, -5.359], [10.765, 4.439, -5.36], [12.303, 7.109, -5.356], [3.076, 1.776, -5.354], [4.613, 4.44, -5.358], [6.15, 7.107, -5.345], [7.69, 0.89, -4.726], [9.228, 3.551, -4.727], [10.769, 6.214, -4.724], [1.537, 0.891, -4.724], [3.075, 3.552, -4.728], [4.612, 6.215, -4.725], [4.616, 0.89, -4.725], [6.149, 3.551, -4.725], [7.689, 6.213, -4.722], [7.69, 0.888, -2.832], [9.227, 3.552, -2.832], [10.765, 6.215, -2.832], [1.538, 0.888, -2.832], [3.076, 3.552, -2.832], [4.614, 6.215, -2.832], [4.614, 0.888, -2.832], [6.152, 3.552, -2.832], [7.69, 6.215, -2.832], [0.0, 0.0, -2.209], [1.538, 2.664, -2.209], [3.076, 5.327, -2.209], [3.076, 0.0, -2.209], [4.614, 2.664, -2.209], [6.152, 5.327, -2.209], [6.152, 0.0, -2.209], [7.69, 2.664, -2.209], [9.227, 5.327, -2.209], [0.0, 0.0, -0.315], [1.538, 2.664, -0.315], [3.076, 5.327, -0.315], [3.076, 0.0, -0.315], [4.614, 2.664, -0.315], [6.152, 5.327, -0.315], [6.152, 0.0, -0.315], [7.69, 2.664, -0.315], [9.227, 5.327, -0.315], [7.69, 0.888, 0.315], [9.227, 3.552, 0.315], [10.765, 6.215, 0.315], [1.538, 0.888, 0.315], [3.076, 3.552, 0.315], [4.614, 6.215, 0.315], [4.614, 0.888, 0.315], [6.152, 3.552, 0.315], [7.69, 6.215, 0.315], [7.69, 0.888, 2.203], [9.227, 3.552, 2.203], [10.765, 6.215, 2.203], [1.538, 0.888, 2.203], [3.076, 3.552, 2.203], [4.614, 6.215, 2.203], [4.614, 0.888, 2.203], [6.152, 3.552, 2.203], [7.69, 6.215, 2.203], [6.152, 1.776, 2.826], [7.69, 4.44, 2.826], [9.227, 7.103, 2.826], [9.227, 1.776, 2.826], [10.765, 4.44, 2.826], [12.303, 7.103, 2.826], [3.076, 1.776, 2.826], [4.614, 4.44, 2.826], [6.152, 7.103, 2.826], [6.158, 1.765, 4.723], [7.702, 4.436, 4.726], [9.229, 7.098, 4.724], [9.228, 1.773, 4.748], [10.751, 4.437, 4.721], [12.296, 7.11, 4.722], [3.068, 1.764, 4.724], [4.611, 4.442, 4.703], [6.158, 7.112, 4.727], [7.69, 0.886, 5.374], [9.227, 3.546, 5.381], [10.763, 6.211, 5.349], [1.542, 0.882, 5.397], [3.07, 3.548, 5.305], [4.615, 6.221, 5.315], [4.608, 0.881, 5.357], [6.151, 3.551, 5.31], [7.692, 6.218, 5.366], [3.045, 3.539, 7.166], [6.174, 3.536, 7.172], [4.611, 6.248, 7.182], [4.633, 0.867, 7.252], [10.748, 6.217, 7.251], [7.716, 6.196, 7.266], [7.689, 0.884, 7.308], [9.225, 3.541, 7.324], [1.526, 0.891, 7.341], [4.604, 2.675, 7.758], [3.091, 5.319, 7.764], [6.135, 5.321, 7.781], [6.155, -0.011, 7.853], [9.236, 5.314, 7.872], [7.662, 2.666, 7.868], [1.558, 2.672, 7.879], [9.221, -0.019, 7.894], [7.7, 7.98, 7.949], [4.601, 3.05, 9.566], [3.387, 5.163, 9.582], [5.813, 5.121, 9.595], [8.022, 7.823, 9.807], [10.58, 7.898, 9.853], [9.248, 5.474, 9.878], [7.218, 2.798, 9.864], [1.849, 2.866, 9.891], [9.064, -0.207, 9.925], [7.061, 5.952, 11.477], [9.093, 2.062, 11.463], [11.45, 5.879, 11.545], [4.554, 1.643, 11.492], [1.974, 0.632, 11.612], [7.017, 0.581, 12.06], [9.217, 4.547, 12.36], [4.587, 4.494, 12.558], [2.24, 3.067, 12.861], [4.638, 7.233, 12.875], [6.892, 3.196, 12.885], [9.396, 7.18, 12.99], [9.245, 1.769, 14.136], [11.897, 5.527, 14.096], [4.786, 1.868, 14.056], [7.224, 5.701, 14.06], [5.058, 4.397, 15.19], [2.444, 0.455, 14.293], [9.597, 4.388, 15.09], [7.013, 0.192, 14.754], [7.301, 2.918, 15.59], [9.218, 7.141, 15.602], [2.694, 2.988, 15.576], [4.906, 7.155, 15.561], [11.834, 5.757, 16.718], [9.595, 1.817, 16.801], [7.166, 5.689, 16.694], [4.981, 1.79, 16.7], [4.795, 4.363, 17.78], [2.656, 0.425, 17.128], [9.504, 4.53, 17.779], [7.331, 0.514, 17.404], [9.675, 7.224, 18.151], [7.194, 3.186, 18.253], [4.973, 7.13, 18.235], [2.493, 3.054, 18.279], [12.07, 5.52, 19.478], [9.311, 1.958, 19.544], [7.532, 6.011, 19.317], [5.032, 1.825, 19.455]]}}, {"contact_face": "(111)", "contact_strains_percent": [5.8, 5.8], "area_angstrom2": 57.4, "formula": "C63Ag21Si63Zn25", "electron_barrier_eV": 3.04, "hole_barrier_eV": 0.1, "interface_energy_J_per_m2": 1.69, "rough_electron_barrier_at_the_opposite_face_eV": 1.35, "k_mesh": [4, 4, 1], "largest_force_eV_per_angstrom": 0.057, "relaxation_settled": true, "thickest_mixed_layer_angstrom": 0.0, "contact_atoms": 46, "contact_atoms_over_3.6_angstrom_from_the_semiconductors": 30, "structure_from_the_learned_potential": {"lattice_angstrom": [[6.152, 5.327, 0.0], [-7.689, 2.664, 0.0], [-1.591, -2.408, 36.073]], "species": ["Ag", "Ag", "Ag", "Ag", "Ag", "Ag", "Zn", "Zn", "Zn", "Zn", "Zn", "Zn", "Si", "Si", "Si", "Si", "Si", "Si", "Si", "C", "C", "C", "C", "C", "C", "C", "Si", "Si", "Si", "Si", "Si", "Si", "Si", "C", "C", "C", "C", "C", "C", "C", "Si", "Si", "Si", "Si", "Si", "Si", "Si", "C", "C", "C", "C", "C", "C", "C", "Si", "Si", "Si", "Si", "Si", "Si", "Si", "C", "C", "C", "C", "C", "C", "C", "Si", "Si", "Si", "Si", "Si", "Si", "Si", "C", "C", "C", "C", "C", "C", "C", "Si", "Si", "Si", "Si", "Si", "Si", "Si", "C", "C", "C", "C", "C", "C", "C", "Si", "Si", "Si", "Si", "Si", "Si", "Si", "C", "C", "C", "C", "C", "C", "C", "Si", "Si", "Si", "Si", "Si", "Si", "Si", "C", "C", "C", "C", "C", "C", "C", "Si", "Si", "Si", "Si", "Si", "Si", "Si", "C", "C", "C", "C", "C", "C", "C", "Zn", "Zn", "Zn", "Zn", "Zn", "Ag", "Ag", "Ag", "Ag", "Zn", "Zn", "Ag", "Ag", "Zn", "Zn", "Zn", "Ag", "Ag", "Ag", "Zn", "Zn", "Zn", "Ag", "Ag", "Ag", "Zn", "Zn", "Zn", "Ag", "Ag", "Ag", "Zn", "Zn", "Zn"], "cartesian_positions_angstrom": [[0.716, 3.967, -15.135], [-3.906, 3.036, -14.953], [-2.77, 7.627, -14.894], [2.71, 4.655, -12.96], [-6.769, 2.485, -12.897], [-1.722, 3.217, -13.114], [-4.465, 4.26, -12.568], [0.053, 5.219, -12.884], [0.884, 2.59, -12.854], [-1.397, 0.796, -12.451], [-4.115, 1.759, -12.68], [-2.558, 5.844, -12.906], [3.047, 5.325, -10.408], [-1.53, 2.698, -10.434], [-4.613, 2.694, -10.367], [-3.082, 5.322, -10.422], [1.55, 2.651, -10.41], [0.001, 5.328, -10.437], [-7.65, 2.651, -10.391], [3.081, 3.555, -9.772], [-3.06, 3.556, -9.754], [-1.535, 6.213, -9.774], [-1.535, 0.895, -9.81], [0.007, 3.552, -9.78], [1.53, 6.222, -9.765], [-6.153, 3.558, -9.729], [3.078, 3.555, -7.874], [-3.066, 3.557, -7.866], [0.002, 3.553, -7.88], [-1.537, 0.893, -7.886], [-6.15, 3.555, -7.851], [1.536, 6.217, -7.872], [-1.537, 6.213, -7.878], [-4.607, 4.443, -7.251], [4.617, 4.447, -7.266], [1.539, 4.44, -7.258], [-1.532, 4.444, -7.254], [-3.073, 1.776, -7.26], [-0.006, 1.778, -7.256], [0.0, 7.1, -7.252], [-0.003, 1.781, -5.354], [1.536, 4.44, -5.356], [-4.613, 4.445, -5.353], [4.615, 4.441, -5.357], [-3.073, 1.778, -5.353], [-1.535, 4.443, -5.356], [-0.003, 7.104, -5.352], [-6.153, 3.555, -4.726], [3.076, 3.556, -4.725], [-3.074, 3.556, -4.725], [-1.539, 6.216, -4.725], [-1.536, 0.888, -4.726], [-0.001, 3.554, -4.723], [1.539, 6.217, -4.727], [-6.152, 3.552, -2.832], [3.076, 3.552, -2.832], [-3.076, 3.552, -2.832], [-1.538, 6.215, -2.832], [-1.538, 0.888, -2.832], [0.0, 3.552, -2.832], [1.538, 6.215, -2.832], [-4.614, 2.664, -2.209], [-3.076, 5.327, -2.209], [-1.538, 2.664, -2.209], [0.0, 5.327, -2.209], [0.0, 0.0, -2.209], [1.538, 2.664, -2.209], [3.076, 5.327, -2.209], [-4.614, 2.664, -0.315], [-3.076, 5.327, -0.315], [-1.538, 2.664, -0.315], [0.0, 5.327, -0.315], [0.0, 0.0, -0.315], [1.538, 2.664, -0.315], [3.076, 5.327, -0.315], [-6.152, 3.552, 0.315], [3.076, 3.552, 0.315], [-3.076, 3.552, 0.315], [-1.538, 6.215, 0.315], [-1.538, 0.888, 0.315], [0.0, 3.552, 0.315], [1.538, 6.215, 0.315], [-6.152, 3.552, 2.203], [3.076, 3.552, 2.203], [-3.076, 3.552, 2.203], [-1.538, 6.215, 2.203], [-1.538, 0.888, 2.203], [0.0, 3.552, 2.203], [1.538, 6.215, 2.203], [0.0, 1.776, 2.826], [1.538, 4.44, 2.826], [-4.614, 4.44, 2.826], [4.614, 4.44, 2.826], [-3.076, 1.776, 2.826], [-1.538, 4.44, 2.826], [0.0, 7.103, 2.826], [0.001, 1.779, 4.734], [1.532, 4.441, 4.734], [-4.611, 4.442, 4.734], [4.613, 4.446, 4.733], [-3.079, 1.778, 4.734], [-1.543, 4.444, 4.732], [-0.005, 7.105, 4.733], [-6.148, 3.552, 5.351], [3.074, 3.556, 5.348], [-3.075, 3.552, 5.358], [-1.542, 6.217, 5.355], [-1.538, 0.894, 5.354], [-0.008, 3.554, 5.356], [1.532, 6.217, 5.35], [3.07, 3.559, 7.255], [1.537, 6.216, 7.26], [-0.007, 3.554, 7.266], [-3.076, 3.551, 7.268], [-6.157, 3.551, 7.259], [-1.546, 6.22, 7.262], [-1.543, 0.894, 7.266], [-3.086, 5.332, 7.852], [1.536, 2.665, 7.851], [-1.537, 2.665, 7.878], [-4.618, 2.665, 7.857], [-0.005, 5.332, 7.862], [-7.697, 2.666, 7.862], [3.072, 5.329, 7.872], [1.54, 2.661, 9.768], [-3.082, 5.319, 9.782], [-4.605, 2.672, 9.789], [0.0, 5.328, 9.791], [-1.547, 2.655, 9.836], [-0.017, 0.005, 9.794], [3.074, 5.334, 9.81], [3.067, 3.55, 10.343], [-6.153, 3.549, 10.324], [-1.542, 6.214, 10.332], [0.014, 3.55, 10.345], [-3.077, 3.559, 10.36], [-1.545, 0.878, 10.4], [1.527, 6.227, 10.366], [-6.126, 3.492, 12.282], [0.07, 3.548, 12.305], [-1.653, 6.248, 12.288], [3.034, 3.471, 12.312], [1.656, 6.408, 12.355], [-2.88, 3.683, 12.561], [-1.71, 0.671, 12.656], [-1.075, 7.736, 14.403], [1.681, 2.33, 14.337], [-1.005, 2.553, 14.334], [-0.569, 5.073, 14.288], [4.395, 3.231, 14.505], [-4.168, 2.471, 14.655], [-2.201, 3.917, 16.143], [0.571, 0.972, 16.741], [2.156, 4.989, 14.491], [-1.993, 0.806, 15.901], [0.464, 6.241, 16.402], [3.034, 1.863, 16.756], [5.484, 3.83, 16.852], [0.436, 3.547, 16.432], [-3.694, 2.077, 17.676], [-1.335, 2.893, 18.447], [1.553, -0.362, 18.787], [2.656, 4.564, 17.565], [-1.233, 0.273, 18.594], [0.266, 4.965, 18.765], [4.577, 2.293, 18.862], [5.643, 4.099, 20.661], [1.417, 2.495, 19.109], [-3.509, 2.528, 20.439], [-1.332, 4.181, 20.88], [1.573, 0.557, 21.199], [2.994, 5.038, 20.298]]}, "structure_relaxed_in_r2scan": {"lattice_angstrom": [[6.152, 5.327, 0.0], [-7.689, 2.664, 0.0], [-1.347, -2.845, 36.034]], "species": ["Ag", "Ag", "Ag", "Ag", "Ag", "Ag", "Zn", "Zn", "Zn", "Zn", "Zn", "Zn", "Si", "Si", "Si", "Si", "Si", "Si", "Si", "C", "C", "C", "C", "C", "C", "C", "Si", "Si", "Si", "Si", "Si", "Si", "Si", "C", "C", "C", "C", "C", "C", "C", "Si", "Si", "Si", "Si", "Si", "Si", "Si", "C", "C", "C", "C", "C", "C", "C", "Si", "Si", "Si", "Si", "Si", "Si", "Si", "C", "C", "C", "C", "C", "C", "C", "Si", "Si", "Si", "Si", "Si", "Si", "Si", "C", "C", "C", "C", "C", "C", "C", "Si", "Si", "Si", "Si", "Si", "Si", "Si", "C", "C", "C", "C", "C", "C", "C", "Si", "Si", "Si", "Si", "Si", "Si", "Si", "C", "C", "C", "C", "C", "C", "C", "Si", "Si", "Si", "Si", "Si", "Si", "Si", "C", "C", "C", "C", "C", "C", "C", "Si", "Si", "Si", "Si", "Si", "Si", "Si", "C", "C", "C", "C", "C", "C", "C", "Zn", "Zn", "Zn", "Zn", "Zn", "Ag", "Ag", "Ag", "Ag", "Zn", "Zn", "Ag", "Ag", "Zn", "Zn", "Zn", "Ag", "Ag", "Ag", "Zn", "Zn", "Zn", "Ag", "Ag", "Ag", "Zn", "Zn", "Zn", "Ag", "Ag", "Ag", "Zn", "Zn", "Zn"], "cartesian_positions_angstrom": [[0.744, 4.029, -15.133], [-3.847, 2.972, -15.13], [-2.731, 7.507, -14.919], [2.686, 4.774, -13.008], [-6.872, 2.469, -12.887], [-1.828, 3.302, -13.077], [-4.61, 4.258, -12.581], [0.031, 5.243, -12.842], [0.828, 2.663, -12.855], [-1.435, 0.879, -12.453], [-4.237, 1.852, -12.774], [-2.648, 5.851, -12.828], [3.053, 5.319, -10.411], [-1.529, 2.683, -10.406], [-4.606, 2.684, -10.386], [-3.07, 5.328, -10.409], [1.54, 2.638, -10.416], [0.002, 5.324, -10.428], [-7.655, 2.644, -10.386], [3.073, 3.548, -9.786], [-3.061, 3.554, -9.76], [-1.531, 6.203, -9.761], [-1.537, 0.881, -9.8], [0.008, 3.545, -9.775], [1.538, 6.22, -9.775], [-6.148, 3.547, -9.737], [3.076, 3.55, -7.878], [-3.065, 3.551, -7.866], [0.004, 3.547, -7.876], [-1.537, 0.884, -7.873], [-6.15, 3.547, -7.857], [1.538, 6.215, -7.874], [-1.533, 6.208, -7.869], [-4.608, 4.439, -7.255], [4.615, 4.437, -7.261], [1.54, 4.437, -7.26], [-1.53, 4.436, -7.25], [-3.072, 1.773, -7.257], [-0.001, 1.772, -7.255], [0.002, 7.099, -7.249], [-0.0, 1.774, -5.352], [1.54, 4.439, -5.354], [-4.61, 4.44, -5.352], [4.614, 4.439, -5.354], [-3.074, 1.774, -5.352], [-1.534, 4.439, -5.35], [0.002, 7.101, -5.35], [-6.15, 3.551, -4.73], [3.077, 3.551, -4.73], [-3.073, 3.551, -4.729], [-1.537, 6.215, -4.729], [-1.537, 0.887, -4.729], [0.003, 3.55, -4.729], [1.54, 6.214, -4.728], [-6.152, 3.552, -2.832], [3.076, 3.552, -2.832], [-3.076, 3.552, -2.832], [-1.538, 6.215, -2.832], [-1.538, 0.888, -2.832], [0.0, 3.552, -2.832], [1.538, 6.215, -2.832], [-4.614, 2.664, -2.209], [-3.076, 5.327, -2.209], [-1.538, 2.664, -2.209], [0.0, 5.327, -2.209], [0.0, 0.0, -2.209], [1.538, 2.664, -2.209], [3.076, 5.327, -2.209], [-4.614, 2.664, -0.315], [-3.076, 5.327, -0.315], [-1.538, 2.664, -0.315], [0.0, 5.327, -0.315], [0.0, 0.0, -0.315], [1.538, 2.664, -0.315], [3.076, 5.327, -0.315], [-6.152, 3.552, 0.315], [3.076, 3.552, 0.315], [-3.076, 3.552, 0.315], [-1.538, 6.215, 0.315], [-1.538, 0.888, 0.315], [0.0, 3.552, 0.315], [1.538, 6.215, 0.315], [-6.152, 3.552, 2.203], [3.076, 3.552, 2.203], [-3.076, 3.552, 2.203], [-1.538, 6.215, 2.203], [-1.538, 0.888, 2.203], [0.0, 3.552, 2.203], [1.538, 6.215, 2.203], [0.0, 1.776, 2.826], [1.538, 4.44, 2.826], [-4.614, 4.44, 2.826], [4.614, 4.44, 2.826], [-3.076, 1.776, 2.826], [-1.538, 4.44, 2.826], [0.0, 7.103, 2.826], [-0.0, 1.779, 4.728], [1.538, 4.441, 4.727], [-4.613, 4.441, 4.728], [4.614, 4.443, 4.729], [-3.075, 1.778, 4.728], [-1.538, 4.442, 4.728], [0.0, 7.105, 4.727], [-6.152, 3.554, 5.346], [3.076, 3.555, 5.348], [-3.073, 3.554, 5.348], [-1.538, 6.218, 5.35], [-1.538, 0.892, 5.35], [-0.002, 3.554, 5.351], [1.538, 6.217, 5.346], [3.076, 3.554, 7.246], [1.539, 6.218, 7.245], [0.0, 3.554, 7.251], [-3.071, 3.555, 7.249], [-6.152, 3.556, 7.245], [-1.536, 6.22, 7.253], [-1.536, 0.893, 7.253], [-3.077, 5.33, 7.854], [1.538, 2.667, 7.851], [-1.536, 2.666, 7.872], [-4.61, 2.669, 7.844], [0.004, 5.33, 7.858], [-7.69, 2.672, 7.858], [3.077, 5.332, 7.854], [1.539, 2.662, 9.759], [-3.075, 5.333, 9.771], [-4.606, 2.676, 9.754], [0.001, 5.33, 9.774], [-1.533, 2.658, 9.812], [-0.0, 0.005, 9.782], [3.081, 5.331, 9.773], [3.07, 3.554, 10.327], [-6.143, 3.552, 10.323], [-1.534, 6.221, 10.318], [0.017, 3.553, 10.358], [-3.072, 3.56, 10.336], [-1.541, 0.878, 10.367], [1.535, 6.23, 10.325], [-5.973, 3.432, 12.277], [-0.039, 3.543, 12.331], [-1.624, 6.234, 12.261], [2.892, 3.608, 12.277], [1.782, 6.412, 12.28], [-2.811, 3.692, 12.552], [-1.665, 0.741, 12.627], [-1.159, 7.771, 14.383], [1.681, 2.282, 14.351], [-0.992, 2.452, 14.496], [-0.783, 5.054, 14.339], [4.296, 3.324, 14.452], [-4.251, 2.586, 14.57], [-2.286, 3.982, 16.187], [0.415, 1.103, 16.66], [1.94, 4.975, 14.379], [-2.271, 0.696, 16.0], [0.515, 6.335, 16.331], [2.87, 2.236, 16.922], [5.571, 3.844, 16.73], [0.567, 3.702, 16.473], [-3.782, 2.448, 17.574], [-1.172, 2.589, 18.327], [1.529, -0.133, 18.733], [2.291, 5.117, 18.19], [-1.228, -0.024, 18.622], [-0.366, 5.13, 18.612], [4.743, 2.157, 18.75], [5.942, 3.71, 20.666], [1.42, 2.735, 19.486], [-3.265, 2.071, 20.262], [-1.152, 3.764, 20.856], [1.833, 0.064, 21.261], [3.395, 4.553, 20.586]]}}], "notes_on_the_results": {"notes": ["at hole barriers under 0.48 eV the Fermi level is inside r²SCAN's own valence band, whose holes may hold the barrier up", "the search could add or remove atoms at the chemical potentials given, as if from a reservoir, and the interface energy includes what that gained; had the two crystals been their only source, with pure elements left over, the same cells would give 1.89 J/m², or less if those elements reacted in turn", "in cell 2 the thin contact has sheared, changed its structure or lost its order, as most atoms in its middle have left its crystal's sites, and the interface energy includes what that gained"]}, "run_times": ["structure search with the learned potential PET-MAD, 2 runs (172 to 211 atoms): 507 to 929 s each on 16 vCPUs (AMD EPYC, Intel Xeon).", "r²SCAN relaxation in our DFT code, 2 runs (172 to 211 atoms): 176 to 323 s each on 16 vCPUs (AMD EPYC, Intel Xeon).", "r²SCAN single point in our DFT code (211 atoms): 1,032 s on 16 vCPUs (AMD EPYC).", "r²SCAN single point in our DFT code (172 atoms): 352 s on 16 vCPUs (Intel Xeon)."]}